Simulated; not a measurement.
{"formula": "Sn4As3", "space_group": "R-3m", "property": "the optical frequencies, with the atoms that move in each", "method": {"name": "lattice dynamics at Γ, starting from the crystal as relaxed in optB88-vdW", "program": "VASP 6.6.1", "run_in": "optB88-vdW", "as_run": ["VASP calculated the vibrations at Γ from displacements in optB88-vdW, for the relaxed crystal."], "in_general": "The harmonic frequencies at the zone centre of the primitive cell are calculated in the ground state's own method and magnetic order, for a metal or an insulator. They leave out the longitudinal shift, anharmonicity and the rest of the zone, so they can't show that a crystal is stable. Against 15 or more crystals' measurements, r²SCAN's and HSE06's highest frequency was typically 2 or 3% off, more if soft. Our DFT code gives the force constants, or VASP the forces on displaced atoms, from which our own scripts take them. The scripts impose the crystal's symmetry and the acoustic sum rule, and find the modes."}, "notes": ["VASP calculated the vibrations at Γ from displacements in optB88-vdW, for the relaxed crystal."], "structure": {"cell": {"a": 4.152, "c": 36.858}, "sites": [["Sn", "6c", 0, 0, 0.135], ["Sn", "6c", 0, 0, 0.2893], ["As", "3a", 0, 0, 0], ["As", "6c", 0, 0, 0.4298]], "relaxed_in": "optB88-vdW", "starting_structure": "a calculated one from the Materials Project"}, "values": {"lowest_optical_vibration_at_Γ_in_cm⁻¹": 42, "highest_vibration_at_Γ_without_the_longitudinal_shift_in_cm⁻¹": 163}, "notes_on_the_results": {"notes": ["Optical vibrations at Γ in cm⁻¹, each with the element that has the largest share of its kinetic energy: 42 (×2, 79% Sn), 51 (×2, 72% Sn), 65 (71% Sn), 76 (63% Sn), 78 (×2, 93% Sn), 108 (×2, 77% As), 110 (74% As), 126 (87% Sn), 138 (×2, 65% As), 148 (×2, 70% As), 155 (50% As), 163 (65% As).", "Each element's frequency in cm⁻¹, if one of its atoms moved in every primitive cell, all in step, with the other atoms held, as a root mean square over sites and directions: Sn 89 and As 116. The root mean square of all the frequencies at Γ, with the three acoustic ones as zero, is 101 cm⁻¹."]}, "run_times": {"this_calculation": ["VASP, optB88-vdW forces in one displaced cell for Γ phonons, 7 runs (7 atoms, 675 k-points): 4.7 to 9.3 min each on 16 vCPUs (AMD EPYC), summing to 47 min."]}}